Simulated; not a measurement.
{"step": "H in a bond of the channel → H on the interface's O, in a cell of charge +1", "site": "one of the stack's own O atoms", "place": "0.5 Å into the amorphous SiO₂ from interface 1, strained Si₀.₅Ge₀.₅(001) under SiO₂", "stack": "SiO₂ on strained Si₀.₅Ge₀.₅(001)", "series": ["a proton that crosses the interface in a stack of SiO₂ on strained Si₀.₅Ge₀.₅(001)"], "model": "The clean cell has 208 atoms and is 10.9 × 10.9 Å in the plane. It repeats 18 Å of Si₀.₅Ge₀.₅ and 12 Å of amorphous SiO₂, with no vacuum. In the plane the Si₀.₅Ge₀.₅ has r²SCAN's lattice constant of Si (a = 5.444 Å). The alloy is ordered, but its atoms that bond to the film's anions are all Si, and so are those that bear H. Its band edges are those of a 16-atom cell, which in r²SCAN lay within 0.06 eV (about 10% of the gap) of the mean of six random 64-atom ones. The film is one small, fully bonded network of about 2.2 g/cm³, which stands in for the glass. The channel's atoms with one, two and three bonds to O number 2, 5 and 2 at interface 1, and 2, 5 and 0 at interface 2. The cell has the bonds of a model of SiO₂ on Si(001). That is one of 48 networks that were annealed by switching bonds under a model of springs, with six H atoms on chosen sorts of site. The learned potential PET-MAD relaxed the lowest, and r²SCAN chose among eight for a low energy, a clean gap, a small field in the channel and a usual density. The cell was aged until 47 anneals and pushes with PET-MAD proposed nothing that r²SCAN put 0.01 eV lower. r²SCAN then relaxed its atoms and its period. A real interface has many local structures, and this is only one. The disorder of so small a cell leaves a built-in field of about 0.5 V/nm in the film, in HSE06, which shifts its levels with depth.", "method": "Plane-wave PAW DFT in our DFT code, with waves that fade out about a cutoff of 510 eV and end at 561, the one k-point (¼, ¼, ¼) and 0.01 eV of Gaussian smearing. A model of springs sketched routes for this step, with its possible partners and the sides from which they meet. A learned potential followed those, and proposed 2 routes. The meta-GGA r²SCAN took a single point at each one's top, and relaxed the ends of each, with all atoms free in a fixed lattice. It ran a climbing-image nudged elastic band of five inner images on 2 of them, and the one with about the lowest top is given, with a preference for the named bonds and for low ends. The screened hybrid HSE06 then relaxed that route's ends and band again. The values in the double range-separated hybrid HISS are single points on HSE06's structures. A charge's periodic images are removed by this study's own solution of Komsa and Pasquarello's model for layered dielectrics. A band edge is the bulk's in the same functional, lined up by the potential in its layer. Every functional's start, top and end were solved with a search for lower electronic states. This is one step at one site of one model, and another mechanism can be lower. The energies have no vibrations, tunnelling or temperature.", "known_errors": "Against 10 measured activation energies of H₂'s reaction with dangling bonds and of the H's loss, with zero-point terms, HSE06 was 0.35 eV off on average (16% of their size). That missed our marks, but beat predicting no change between like cases. The others' mean misses were: HISS 0.36 eV (17%), r²SCAN 0.39 eV (18%). At the Si and Ge of a channel, its barriers counted from H₂ in the gas were on average 0.33 eV too low (21%), and its energies to free an H atom 0.48 eV too high (18%). Some of the measured barriers count from H₂ dissolved in the oxide, which could move that first error by 0.1 eV (6%) either way. Those are all in Si, SiGe, SiC or SiO₂, and no other material's, passivant's or step's energy was checked. In 162 cases drawn at random, a wider search from another seed found a top over 0.1 eV lower in r²SCAN for 11, by up to 1.05 eV (65% of its barrier). In 124 cases, VASP's r²SCAN barrier on the same structures differed by 0.01 eV on average (0.9%).", "notes": ["In r²SCAN another route's start, with the reactants placed otherwise, lies 0.13 eV under this one's, so the barrier from there is that much higher."], "conventions": "The reaction energy is the end's less the start's. Each is this route's own local minimum, with the reactants or the products side by side, and their lowest form can lie well under it. Atoms keep their numbers in the clean stack, but for added ones and the site's own H, which follow those, and z runs across the layers. Each near atom is given in one periodic image, so a bond may cross the cell's edge. An IAO charge is an atom's charge in our DFT code's intrinsic atomic orbitals. This thin cell's gap is wider than the bulk's, so it can hold a carrier on atoms that it would leave in a thick layer.", "bonds_in_HSE06": {"broken": ["Ge91–H209", "Si99–H209"], "formed": ["Ge91–Si99", "O190–H209"]}, "barrier_eV": {"HSE06": 1.45, "HISS": 1.61, "r²SCAN": 1.47}, "reverse_barrier_eV": {"HSE06": 1.35, "HISS": 1.47, "r²SCAN": 1.24}, "reaction_energy_eV": {"HSE06": 0.1, "HISS": 0.14, "r²SCAN": 0.22}, "agreement_of_the_functionals": {"spread_of_the_barrier": "0.16 eV, or 11% of HSE06's barrier", "all_give_the_reaction_energy_one_sign": true}, "paths": {"HSE06": {"distance_along_it_angstrom": [0.0, 0.71, 1.55, 2.4, 3.27, 4.23, 5.0], "uncorrected_energy_eV": [0.0, 0.18, 1.43, 0.66, 0.39, 0.11, 0.05], "lengths_angstrom": {"Ge91–Si99": [3.16, 2.9, 2.49, 2.37, 2.36, 2.36, 2.36], "Ge91–H209": [1.66, 1.62, 1.88, 2.66, 3.29, 3.9, 4.2], "Si99–H209": [1.58, 1.65, 1.77, 2.16, 2.25, 2.32, 2.36], "O190–H209": [2.34, 2.12, 1.29, 0.98, 0.97, 0.97, 0.97]}}, "r²SCAN": {"distance_along_it_angstrom": [0.0, 0.73, 1.61, 2.46, 3.23, 4.16, 5.03], "uncorrected_energy_eV": [0.0, 0.19, 1.45, 0.8, 0.55, 0.26, 0.18], "lengths_angstrom": {"Ge91–Si99": [3.18, 2.91, 2.48, 2.37, 2.36, 2.36, 2.36], "Ge91–H209": [1.65, 1.62, 1.9, 2.68, 3.23, 3.84, 4.21], "Si99–H209": [1.58, 1.64, 1.79, 2.16, 2.25, 2.32, 2.36], "O190–H209": [2.36, 2.12, 1.28, 0.98, 0.98, 0.98, 0.98]}}}, "hydrogen's_vibrations_in_r²SCAN": {"moving_atoms_with_all_others_held": ["H209"], "harmonic_modes_per_cm": {"start": [552, 685, 2037], "top": ["1140i", 690, 1401], "end": [398, 1107, 3473]}, "zero_point_energy_to_add_eV": {"barrier": {"H": -0.073, "D": -0.052}, "reverse_barrier": {"H": -0.179, "D": -0.127}, "reaction_energy": {"H": 0.106, "D": 0.075}}}, "rates": {"about": "Estimates as (kT/h) exp(−barrier/kT), with any zero-point term above, and with no entropy or tunnelling. They are for atoms that already lie as at that end, so the supply of a reactant isn't in them. A barrier under 0.15 eV has none, nor has a path with no top between its ends, or an end that is held or that lies over a dip. The isotope ratio is from the harmonic partition functions of the modes above. An error of 0.1 eV is a factor of 18 at 125 °C, and of 6 at 400 °C.", "forward at 125 °C": {"log10_per_second": {"HSE06": -4.5, "HISS": -6.5, "r²SCAN": -4.8}, "spread_in_decades": 2.0, "rate_over_that_with_D_for_every_moving_H": 2.1}, "forward at 400 °C": {"log10_per_second": {"HSE06": 2.8, "HISS": 1.6, "r²SCAN": 2.7}, "spread_in_decades": 1.2, "rate_over_that_with_D_for_every_moving_H": 1.7}, "reverse at 125 °C": {"log10_per_second": {"HSE06": -1.9, "HISS": -3.4, "r²SCAN": -0.5}, "spread_in_decades": 2.9, "rate_over_that_with_D_for_every_moving_H": 5.1}, "reverse at 400 °C": {"log10_per_second": {"HSE06": 4.4, "HISS": 3.5, "r²SCAN": 5.2}, "spread_in_decades": 1.7, "rate_over_that_with_D_for_every_moving_H": 2.7}}, "electrons_in_HSE06": {"gap of Si₀.₅Ge₀.₅, eV": 0.74, "start": {"iao_charges": {"H209": -0.16, "Ge91": 0.14, "Si99": 1.28, "O190": -0.89}}, "top": {"iao_charges": {"H209": 0.27, "Ge91": -0.21, "Si99": 1.1, "O190": -0.82}}, "end": {"iao_charges": {"H209": 0.46, "Ge91": -0.17, "Si99": 0.97, "O190": -0.74}}}, "ends_in_HSE06": {"start": [{"atom": "H209", "bonds_angstrom": {"Si99": 1.58, "Ge91": 1.657}, "bond_angles_degrees": [155.4]}, {"atom": "Ge91", "bonds_angstrom": {"H209": 1.657, "Si81": 2.339, "Si102": 2.349, "Ge88": 2.408}, "bond_angles_degrees": [93.0, 101.3, 104.1, 109.2, 119.6, 124.2]}, {"atom": "Si99", "bonds_angstrom": {"H209": 1.58, "O190": 1.601, "O208": 1.608, "Si92": 2.322}, "bond_angles_degrees": [94.7, 104.0, 109.3, 111.0, 113.2, 121.7]}, {"atom": "O190", "bonds_angstrom": {"Si99": 1.601, "Si131": 1.627}, "bond_angles_degrees": [151.3]}], "end": [{"atom": "H209", "bonds_angstrom": {"O190": 0.974}}, {"atom": "Ge91", "bonds_angstrom": {"Si102": 2.363, "Si99": 2.364, "Si81": 2.383, "Ge88": 2.434}, "bond_angles_degrees": [97.9, 98.1, 109.8, 114.9, 114.9, 117.5]}, {"atom": "Si99", "bonds_angstrom": {"O208": 1.63, "O190": 1.824, "Si92": 2.335, "Ge91": 2.364}, "bond_angles_degrees": [95.7, 108.6, 109.3, 111.0, 114.7, 116.9]}, {"atom": "O190", "bonds_angstrom": {"H209": 0.974, "Si131": 1.741, "Si99": 1.824}, "bond_angles_degrees": [111.1, 111.9, 136.9]}]}, "near_atoms_in_HSE06_angstrom": {"start": {"H209": [0.52, -0.25, -0.77], "O190": [0.83, 1.15, 1.07], "Si99": [1.69, 0.63, -0.17], "Ge91": [-0.37, -0.95, -1.98], "Si131": [-0.58, 1.59, 1.75], "O191": [-1.6, 0.31, 1.74], "H109": [-1.62, -1.98, 0.72], "O208": [2.81, -0.45, 0.24], "Si102": [-1.25, -2.6, -0.55], "O196": [-1.21, 2.83, 0.92], "Ge88": [-1.69, 0.73, -3.08], "O204": [-0.21, 2.08, 3.23], "Si92": [2.48, 2.07, -1.81], "Si81": [1.3, -2.08, -3.18], "O108": [1.88, -3.39, -0.05], "Si98": [3.93, -1.52, -0.38], "Si90": [2.65, -3.09, -1.51], "O166": [1.27, -1.1, 4.16], "Si94": [-2.94, -3.52, -1.84], "Si100": [3.64, 3.49, -0.38], "Ge84": [3.93, 0.72, -3.13], "O200": [4.41, 1.44, 2.31], "O183": [2.72, 1.19, 4.27], "Si80": [-2.94, -0.71, -4.52], "Si126": [1.99, 0.0, 5.1], "Ge73": [-0.18, -3.41, -4.53], "Si117": [4.24, 1.58, 3.92]}, "top, those over 0.1 Å from the start": {"H209": [0.0, 0.0, 0.0], "O190": [0.56, 0.83, 0.81], "Si99": [1.62, 0.51, -0.49], "Ge91": [-0.15, -0.73, -1.73], "O191": [-1.71, 0.35, 1.77], "H109": [-1.6, -2.03, 0.81], "O208": [2.76, -0.46, 0.11], "Si102": [-1.18, -2.51, -0.52], "O204": [-0.07, 2.07, 3.09], "Si94": [-2.88, -3.44, -1.8]}, "end, those over 0.1 Å from the start": {"H209": [1.51, 0.86, 1.83], "O190": [0.86, 0.98, 1.12], "Si99": [1.52, 0.42, -0.48], "Ge91": [-0.17, -0.73, -1.67], "H109": [-1.6, -2.1, 0.85], "O208": [2.72, -0.48, 0.14], "Si102": [-1.17, -2.52, -0.5], "O196": [-1.11, 2.79, 0.8], "Ge88": [-1.62, 0.69, -3.01], "Si81": [1.24, -2.02, -3.1], "Si94": [-2.87, -3.46, -1.79]}}, "other_routes_in_r²SCAN": ["Its top lies 0.02 eV over the given one's."], "run_times": ["r²SCAN relaxation in our DFT code (208 atoms): 57 s on 16 vCPUs (AMD EPYC).", "r²SCAN single point with a search for lower states in our DFT code (208 atoms): 113 s on 16 vCPUs (AMD EPYC).", "sketches of the reaction's routes from a model of springs, 2 runs: 3 to 7 s each on 2 vCPUs (Intel Xeon).", "searches for saddles and their ends with a learned potential, and not DFT, 2 runs (209 atoms): 26 to 28 s each on one shared H100.", "r²SCAN single point in our DFT code, 6 runs (209 atoms): 31 to 106 s each on 16 vCPUs (AMD EPYC, Intel Xeon, Intel Xeon Platinum 8259CL).", "r²SCAN relaxation of a reaction's end in our DFT code, 7 runs (209 atoms): 76 to 185 s each on 16 vCPUs (AMD EPYC, AMD EPYC 9755, Intel Xeon).", "r²SCAN elastic band in our DFT code, 4 runs (209 atoms): 31 to 35 s each on one H100.", "r²SCAN single point with a search for lower states in our DFT code, 3 runs (209 atoms): 11 s each on one H100.", "HSE06 relaxation in our DFT code (208 atoms): 292 s on 16 vCPUs (AMD EPYC).", "HSE06 single point with a search for lower states in our DFT code (208 atoms): 31 s on one H200.", "HSE06 relaxation of a reaction's end in our DFT code, 2 runs (209 atoms): 15 to 16 s each on one H100.", "HSE06 elastic band in our DFT code (209 atoms): 79 s on one H100.", "HSE06 single point with a search for lower states in our DFT code, 3 runs (209 atoms): 33 to 35 s each on one H100.", "HISS single point with a search for lower states in our DFT code, 4 runs (208 to 209 atoms): 49 to 64 s each on one H100.", "r²SCAN displacements of hydrogen in our DFT code, 3 runs (209 atoms): 228 to 275 s each on 16 vCPUs (AMD EPYC 9755).", "search of the reaction's routes with the learned potential PET-MAD (209 atoms): 482 s on 16 vCPUs (Intel Xeon).", "r²SCAN relaxation of a reaction's end in our DFT code, 4 runs (209 atoms): 9 to 10 s each on one H100."]}